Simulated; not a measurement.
{"formula": "Sr2Pt4Ge3Sb", "space_group": "P-4m2", "property": "Bader charges", "method": {"name": "r²SCAN, with Bader's analysis of the density", "program": "our DFT code", "known_error": "In our tests on over 100 crystals, our DFT code's and VASP's mean charges of an element differed by 0.01 e in the median, and by about 0.3 e at most, in perchlorates, where our DFT code's match a calculation with all the electrons."}, "notes": ["Sites are numbered by element in the order of the structure's list, and are given only where an element's atoms differ by 0.05 e or more.", "A Bader charge is not an oxidation state: in a salt it's usually smaller, and in an alloy it also counts how the atoms share the space.", "Our own script averages the atoms' charges, and gives any maximum of the density on a bond between two like atoms of a non-metal or metalloid to those atoms.", "Electrons between the atoms, as in an electride, count as an atom's unless the density has a maximum there.", "The values leave out spin–orbit coupling."], "values": {"mean_charges_e": {"Sr": 1.44, "Pt": -1.04, "Ge": 0.31, "Sb": 0.37}, "charges_of_unlike_sites_e": {"Pt1": -0.89, "Pt2": -0.89, "Pt3": -1.2, "Ge1": 0.22, "Ge2": 0.35}, "mean_basin_volumes_Å3": {"Sr": 17.9, "Pt": 24.7, "Ge": 16.9, "Sb": 21.3}}, "structure": {"cell": {"a": 4.526, "c": 10.075}, "sites": [["Sr", "2g", 0, 0.5, 0.2456], ["Pt", "1a", 0, 0, 0], ["Pt", "1b", 0.5, 0.5, 0], ["Pt", "2g", 0, 0.5, 0.6343], ["Ge", "1c", 0.5, 0.5, 0.5], ["Ge", "2g", 0, 0.5, 0.8825], ["Sb", "1d", 0, 0, 0.5]], "relaxed_in": "r²SCAN", "starting_structure": "a calculated one from the Alexandria database"}, "ground_state": {"method": "r²SCAN", "program": "our DFT code", "energy_above_hull_meV_per_atom": 31, "magnetic_order": "none"}, "run_times": {"this_property": ["Our DFT code, r²SCAN single point with Bader charges (10 atoms, 432 k-points): 50 s on 4 vCPUs (AMD EPYC)."]}}